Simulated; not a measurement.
{"formula": "Mg2Au4ZnAl", "space_group": "R-3m", "property": "optical response and colour of a metal", "method": {"name": "r²SCAN", "program": "dft", "known_error": "In our tests on 21 metals, its reflectance near 633 nm missed the measured one by 4 percentage points in the median, but by 19 to 28 in copper, TiN and AuAl₂, and in an earlier test by 38 in VN."}, "notes": ["The spectrum is that of independent particles, without local fields or spin–orbit coupling. The free electrons' damping isn't calculated, but taken as 0.1 eV. The transitions between bands are smeared by 0.1 eV, and their lifetimes, which would smooth peaks and dips, are left out.", "A reflectance is a flat surface's at normal incidence, and the colour is that of its mirror reflection in daylight. They and ε are means over polarisations. The film is free-standing and has that mean ε, and the sunlight is AM1.5G. The sphere is far smaller than the wavelength, and a value for a range is a mean over photon energy. The dip is the lowest clear local minimum from 390 to 750 nm, and its place is only rough.", "r²SCAN puts the filled d bands of Au too high, so any transitions from them begin too low, in a true metal by some tenths of an eV.", "The lowest plasmon is taken as the first energy at which ε₁ rises through zero with an ε₂ under 2, or under 5 if that zero is sharp. The strongest peak of energy loss can lie far higher. Over 8 eV ε₁ often grazes zero, so the plasmon can be many eV wide, and another zero could have counted. Its energy hasn't been tested against measurement."], "values": {"unscreened_plasma_energy_of_free_electrons_eV": 8.39, "least_unscreened_plasma_energy_over_polarisations_eV": 8.13, "polarisation_of_plasmon_and_onset": "none, as they are those of the mean ε", "lowest_plasmon_eV": 14.56, "interband_onset_eV": null, "reflectance_percent": {"450 nm": 84, "550 nm": 82, "633 nm": 74, "650 nm": 73}, "permittivity_at_633_nm": {"ε1": -20, "ε2": 29}, "dip_in_reflectance": {"wavelength_nm": 720, "reflectance_percent": 70}, "interband_ε2": {"0.5 eV": 68, "0.75 eV": 33, "1 eV": 19, "1.25 eV": 20, "1.5 eV": 18, "2 eV": 28, "3 eV": 4.4, "5 eV": 3.1}, "plasmonic_quality_−ε1/ε2_at_633_nm": 0.69, "colour_CIELAB": {"L*": 92, "a*": -3, "b*": -2, "C*": 4}, "sunlight_absorbed_by_an_opaque_piece_percent": 18, "daylight_through_a_10_nm_film_percent": 15, "width_of_hyperbolic_range_eV": 0.0, "absorption_of_a_small_sphere_in_water_um2_per_um3": {"400 to 700 nm": 8.1, "700 to 1350 nm": 3.0}, "mean_interband_ε2_from_800_to_2500_nm": 28}, "structure": {"cell": {"a": 4.538, "c": 22.267}, "sites": [["Mg", "6c", 0, 0, 0.2523], ["Au", "6c", 0, 0, 0.1273], ["Au", "6c", 0, 0, 0.3773], ["Zn", "3a", 0, 0, 0], ["Al", "3b", 0, 0, 0.5]], "relaxed_in": "r²SCAN", "starting_structure": "a calculated one from the Alexandria database"}, "ground_state": {"method": "r²SCAN", "program": "dft", "energy_above_hull_meV_per_atom": 22, "magnetic_order": "none"}, "notes_on_the_results": {"notes": ["The free electrons' plasma energy is 8.39 eV (8.5 across c and 8.1 along c). The mean ε₁ first rises through zero at 7.42 eV, but with an ε₂ of 2.8 that is too damped to count as a plasmon. With such a loss a zero counts only if its width is under a fifth of its energy, and this one's width is more than that energy. The lowest zero that is sharp, or has little loss, is the plasmon at 14.56 eV.", "Up to 8 eV, the mean ε₂ of the transitions between bands has local peaks of 28 at 1.9 eV and 3.8 at 5.4 eV. It is already over 1 at 0.3 eV, the lowest energy that is looked at, so no onset is given. A clear window, in which it stays under 1 just above the plasmon, is looked for only where the plasmon lies under 5 eV.", "Between 0.5 and 5 eV, a small sphere of it in water absorbs with its most prominent peak at 4.28 eV, where its cross-section for each volume is 177 μm² per μm³ and ε is −3.2 + 2.5i. The sphere's plasmon needs ε₁ near −3.5 and a small ε₂.", "From 7.54 eV to 7.62 eV, ε₁ is negative for one polarisation and positive for another. But to count as hyperbolic it has to be larger in size than ε₂ in both, and no such range is 0.05 eV wide. Within that stretch it comes nearest at 7.60 eV, where ε is −0.01 + 2.8i across c and 0.01 + 2.8i along c."]}, "run_times": {"this_property": ["r²SCAN single point with independent-particle optics (8 atoms, 500 k-points, 97 bands, k·p interpolation between the k-points): 61 s on 4 vCPUs (AMD EPYC)."]}}